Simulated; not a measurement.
{"formula": "PtAl2", "space_group": "Fm-3m", "property": "Raman spectrum", "method": {"name": "harmonic modes at Γ, from force constants by perturbation theory in r²SCAN", "program": "The DFT code, with our own scripts for the modes and their symmetries", "known_error": "In our tests on 8 metals, half of 23 measured Raman lines were met within 2.1%, but three were 13 to 15% off."}, "notes": ["The lines' areas aren't calculated.", "The k-points can move a metal's low modes far: in our tests a denser mesh raised one by half in one metal, and made a large imaginary one real in another.", "The values leave out spin–orbit coupling."], "caution": "Some of these results are doubtful; see the notes after them.", "structure": {"cell": {"a": 5.904}, "sites": [["Pt", "4a", 0, 0, 0], ["Al", "8c", 0.25, 0.25, 0.25]], "relaxed_in": "r²SCAN", "starting_structure": "a measured one from the Crystallography Open Database"}, "values": {"lines_allowed_by_symmetry": 1, "strongest_line_cm-1": 298, "strongest_line_percent_of_area": null, "strongest_line_efficiency_1e-9_per_cm_per_sr": null, "total_efficiency_1e-9_per_cm_per_sr": null, "lines": [{"frequency_cm-1": 298, "symmetry": "T2g", "kinetic_energy_and_motion": "Al 100%"}], "optical_modes_by_where_symmetry_allows_them": {"Raman": "T2g", "infrared": "T1u"}}, "ground_state": {"method": "r²SCAN", "program": "dft", "energy_above_hull_meV_per_atom": 0, "magnetic_order": "none"}, "notes_on_the_results": {"notes": ["In r²SCAN the crystal has no gap, so any laser would be in resonance.", "A separate calculation of its harmonic spectrum, by frozen waves, found no imaginary mode at its own wavevectors."]}, "run_times": {"this_property": ["r²SCAN DFPT Γ-point phonons with their ground state (3 atoms, 16×16×16 k-mesh): 18 s on 16 vCPUs (AMD EPYC)."]}}